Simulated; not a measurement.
{"formula": "Cu2MgSn3S8", "space_group": "R-3m", "property": "refractive index and optical absorption", "method": {"name": "r²SCAN by independent particles, moved to HSE06's gap, without excitons, local fields, phonons or spin–orbit coupling", "program": "dft", "known_error": "In our tests on 54 crystals with direct gaps over 1.2 eV, it missed the refractive index measured below the gap by 3% on average, while Abbe numbers were about a quarter too high, and absorption near the edge was often only half the measured."}, "notes": ["The onsets share the error of HSE06's gap. In our tests on 80 compounds of Cu or Ag, HSE06 missed the measured gap by 0.35 eV on average, and was usually too narrow.", "The remaining notes are on the crystal's structure and ground state.", "r²SCAN puts Cu's and Ag's filled d levels too high, so such a compound's gap is typically 0.6 to 1.1 eV too narrow, and can close."], "caution": "The crystal's structure or ground state is in some doubt; see the notes after the results.", "values": {"refractive_index_at_long_wavelengths": 2.84, "electronic_permittivity": 8.09, "refractive_index_at_589_nm": 3.33, "refractive_index_at_589_nm_by_polarisation": {"across c": 3.32, "along c": 3.36}, "birefringence_at_long_wavelengths": 0.015, "birefringence_at_589_nm": 0.038, "abbe_number": null, "onset_of_direct_absorption_at_1_per_μm_eV": 1.53, "onset_above_band_gap_eV": 0.14, "onset_of_direct_absorption_at_10_per_μm_eV": 2.15, "direct_absorption_at_589_nm_per_μm": 7.4, "efficiency_of_an_ideal_solar_cell_0.5_μm_thick_by_direct_absorption_percent": 28.3}, "structure": {"cell": {"a": 7.408, "c": 17.951}, "sites": [["Cu", "6c", 0, 0, 0.388], ["Mg", "3a", 0, 0, 0], ["Sn", "9d", 0.5, 0, 0.5], ["S", "6c", 0, 0, 0.2509], ["S", "18h", 0.1606, 0.8394, 0.0849]], "relaxed_in": "r²SCAN", "starting_structure": "a guess, made by putting other elements into another crystal's structure, and relaxing or resizing it with learned potentials"}, "ground_state": {"method": "r²SCAN", "program": "dft", "energy_above_hull_meV_per_atom": 0, "magnetic_order": "none"}, "notes_on_the_results": {"notes": ["Every transition is moved up by 0.68 eV, which makes the least direct gap 1.48 eV, as in HSE06. The band gap in HSE06 is 1.40 eV, and without phonons nothing is absorbed between the two.", "The transition across r²SCAN's least direct gap, at Γ, is allowed: its Kane energy 2|p|²/m is 1.99 eV, as a mean over polarisations (3.0 across c and 0.00 along c). That is summed over the 2 transitions within about 0.03 eV of the lowest. Another strong transition lies only 0.07 eV higher, and isn't counted.", "The polarisations' onsets lie close together: their spread, from where one reaches 1 per μm to where all do, is 0.03 eV.", "Up to 8 eV, the mean ε₂, smoothed, has peaks of 4.9 at 2.5 eV and 10 at 6.8 eV.", "Light of 589 nm lies above the direct gap, so the index there is the real part of a complex one, which we haven't tested and which can change fast with the wavelength. The mean index doesn't rise from 656 nm to 486, where it is 3.17 and 2.99, so it has no Abbe number.", "Sunlight (AM1.5G) offers 33.0 mA/cm² above the band gap of 1.40 eV, of which a film 500 nm thick on a mirror, with no reflection at its front, absorbs 28.1 by direct transitions. With only the radiative loss of a perfect absorber with that gap, a film's efficiency would be 28.3%.", "The remaining notes are on the crystal's structure and ground state.", "The crystal's relaxation moved far from the starting structure."]}, "run_times": {"this_property": ["HSE06 single point with band energies (14 atoms, 4×4×4 k-mesh, bands at 2 k-points): 38 s on 16 vCPUs (AMD EPYC).", "r²SCAN single point with independent-particle optics, 2 runs (14 atoms, 5×5×5 k-mesh): 15 s (1 k-point for the optics, 21 empty bands) and 7.8 min (55 empty bands) on 4 vCPUs (AMD EPYC).", "Together these used 42 vCPU-minutes."]}}